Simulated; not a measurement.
{"formula": "NaNbN2", "space_group": "R-3m", "property": "relaxed structure and formation energy", "method": {"name": "r²SCAN", "program": "dft", "known_error": "On compounds other than oxides and halides in our tests, it missed measured formation enthalpies by 0.06 eV per atom and volumes by 1.6% on average. Its competing phases and elements may have used one too. Put on one zero, their energies agreed within 0.13 meV per atom in nine of ten, but about one magnetic run in fifty ended in another state."}, "notes": ["A learned potential took the relaxation's first steps, and DFT finished it. No distortion of lower symmetry was looked for, except any that an order of spins or orbitals brings, so the crystal may be unstable against one.", "The hull is built from a list of measured and predicted phases of these elements, in the same method. Most of those were relaxed by a learned potential and then loosely by DFT, which in a few left the potential's cell as it was.", "In our tests the cohesive energies of 22 transition metals missed by 0.4 eV per atom on average, and a compound carries its elements' errors in proportion.", "The formation energy is relative to bcc Na, bcc Nb and N₂ molecules.", "A real form can lie above another if it is made at high pressure or temperature. DFT can also misrank two forms, as r²SCAN puts rutile above anatase, and hcp Co above bcc.", "The gap in r²SCAN is typically 20 to 30% too narrow, by our tests."], "values": {"formation_energy_eV_per_atom": -0.986, "energy_above_hull_meV_per_atom": 12, "cohesive_energy_eV_per_atom": 5.26, "band_gap_eV": 1.32, "gap_is_direct": false, "least_direct_gap_eV": 1.6, "density_g_per_cm3": 5.02, "volume_Å3_per_atom": 11.91, "magnetic_order": "none", "dimensions_of_bonding": 3, "is_polar": false, "nearest_neighbours_Å": {"Nb–N": 2.11, "Na–N": 2.5}, "neighbours": {"Na": "6 N at 2.50 Å [NaN₆ octahedron, angles 78 to 102°]", "Nb": "6 N at 2.11 Å and 6 Nb at 3.13 Å [NbN₆ octahedron, angles 84 to 96°]", "N": "3 Nb at 2.11 Å and 3 Na at 2.50 Å"}, "shortest_distances_of_other_pairs_Å": {"Na–Na": 3.13, "Na–Nb": 3.34}, "lowest_mixture_of_other_formulas": [{"formula": "Na5Nb2N5", "space_group": "C2/m", "share_of_atoms": 0.6, "formation_energy_eV_per_atom": -0.701, "structure_is_by_analogy": true}, {"formula": "Nb3N5", "space_group": "Cmcm", "share_of_atoms": 0.4, "formation_energy_eV_per_atom": -1.075, "structure_is_from": "the Materials Project"}], "energy_above_that_mixture_meV_per_atom": -135}, "structure": {"cell": {"a": 3.126, "c": 16.883}, "sites": [["Na", "3a", 0, 0, 0], ["Nb", "3b", 0, 0, 0.5], ["N", "6c", 0, 0, 0.2312]], "relaxed_in": "r²SCAN", "before_relaxation": {"source": "a calculated one from the Materials Project", "space_group": "R-3m", "cell": {"a": 3.144, "c": 16.933}, "sites": [["Na", "3a", 0, 0, 0], ["Nb", "3b", 0, 0, 0.5], ["N", "6c", 0, 0, 0.2321]]}}, "notes_on_the_results": {"notes": ["Through its 6 N, Na shares edges with 6 Na and 6 Nb, and corners with 6 Nb. Through its 6 N, Nb shares edges with 6 Na and 6 Nb, and corners with 6 Na.", "The crystal lies 12 meV per atom above another structure of this formula, one from our own calculations in space group P2/c. That structure has a formation energy of −0.998 eV per atom and 12.1 Å³ per atom, and is listed with 8 atoms in its primitive cell. On its own mesh of k-points, that structure's gap is 1.7 eV in r²SCAN.", "The relaxed crystal is itself among the listed phases, one from the Materials Project, and the Materials Project or the COD lists a sample in its space group.", "No moments survive from a start with parallel spins.", "The band gap is indirect, from Γ to the zone-boundary point k = (0, 0.5, 1). The least direct gap lies at Γ. Here k is in the reciprocal axes of the conventional cell."]}, "run_times": {"relaxation_and_ground_state": ["r²SCAN single point, 2 runs (4 atoms): 4 s (864 k-points) and 5 s (256 k-points, spin-polarised) on 4 vCPUs (Intel Xeon 6975P-C).", "r²SCAN relaxation (4 atoms, 256 k-points, 5 steps): 5 s on 4 vCPUs (Intel Xeon 6975P-C).", "r²SCAN single point with band energies, 2 runs (4 atoms, 256 k-points): 3 s (bands at 150 k-points) and 4 s (bands at 32 k-points) on 4 vCPUs.", "Together these used 84 vCPU-seconds."]}}